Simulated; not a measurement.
{"formula": "Ba2CaAl2As4", "space_group": "C2/m", "property": "point defect", "of": {"defect": "Ba on Ca's site"}, "method": {"name": "r²SCAN+rVV10 supercell at one k-point, searched from several starting structures in PBEsol, corrected for its size, and set against HSE06's band edges", "program": "VASP 6.6.1, with our DFT code for the band edges and the permittivity, and pydefect 0.10.1 for the correction"}, "notes": ["Charges from +2 to −2 were calculated, in a supercell of 54 atoms whose images lie 11.0 Å apart. There, at one mean-value k-point, away from Γ, VASP relaxed 17 defect structures with PBEsol, and then, with r²SCAN+rVV10, the best at each charge that the defect held. A relaxation stops, often at its first step in the second functional, once it is predicted to gain under 4 meV more in the first or 8 meV in the second, and that gain is counted. One that runs out of steps may have up to 50 meV left. The size correction (after Kumagai and Oba) uses a static permittivity of 15.1 to 17.9 by axis.", "An electron that might trap itself beside it wasn't sought. Only the nearest neighbours are listed, so longer bonds may be left out."], "caution": "Some of these results are doubtful; see the notes after them.", "values": {"host_band_gap_eV": 0.84, "stable_charges": [0], "transition_levels": [], "formation_energy_with_fermi_level_at_valence_band_top_eV": {"0": 0.96}, "formation_energy_with_fermi_level_in_mid_gap_eV": 0.96, "growth_for_these_energies": {"favours_the_defect": "most", "chemical_potentials_from_elements_at_0_K_eV": {"Ba": -1.6, "Ca": -1.5}, "in_equilibrium_with": ["solid Ba₃Al₂As₄ from the Materials Project", "solid Ca₃Al₂As₄ (structure by analogy)"]}}, "structure": {"cell": {"a": 15.914, "b": 4.129, "c": 7.767, "beta": 109.65}, "sites": [["Ba", "4i", 0.1235, 0, 0.5445], ["Ca", "2a", 0, 0, 0], ["Al", "4i", 0.3296, 0, 0.0231], ["As", "4i", 0.2106, 0, 0.181], ["As", "4i", 0.475, 0, 0.2502]], "relaxed_in": "r²SCAN+rVV10", "starting_structure": "a calculated one from the Alexandria database"}, "ground_state": {"method": "r²SCAN+rVV10", "program": "our DFT code", "energy_above_hull_meV_per_atom": 5, "magnetic_order": "none"}, "notes_on_the_results": {"notes": ["Aligned by the mean electrostatic potential, HSE06's valence-band top lies 0.21 eV below r²SCAN+rVV10's, and its conduction-band bottom 0.09 eV above r²SCAN+rVV10's, whose gap is 0.53 eV with the supercell's settings. Unless it is said below, a deep level stays put while those edges move, so its depth changes by that edge's shift.", "The defect is neutral at every Fermi level, with no level in the gap.", "At a charge of 0, it has 6 As at 3.13 to 3.24 Å and 4 Al at 3.54 Å, where Ca had 6 As at 2.95 to 3.17 Å and 4 Al at 3.46 Å.", "These energies put the crystal 5 meV per atom above its competing phases of other formulas, which is within the functional's error, so it is taken as level with them, which narrows the chemical potentials' range or fixes them.", "These numbers aren't settled, and are only for information. With the Fermi level at the valence-band top, the formation energy came out at 2.65 eV at a charge of +2.", "The remaining notes are on the crystal's structure and ground state.", "At its size, the gap in r²SCAN+rVV10 is typically 20 to 40% too narrow, by our tests, and can be under half the real one."], "on_the_method": {"known_error": "This sort of defect wasn't checked systematically, but donors' levels deeper than 0.1 eV were 0.4 eV from measured ones on average, and anion vacancies' 0.6 eV; formation energies were 0.5 eV off for Schottky and Frenkel pairs, nearly all in halides, and a like calculation of neutral oxygen vacancies was 0.8 eV off."}}, "run_times": {"this_property": ["Our DFT code, r²SCAN single point, 2 runs (9 atoms): 9 s (48 k-points) and 16 s (160 k-points) on 4 vCPUs (AMD EPYC).", "Our DFT code, r²SCAN single point with band energies (9 atoms, 96 k-points, bands at 178 k-points): 15 s on 16 vCPUs (AMD EPYC).", "Our DFT code, r²SCAN single point with band energies, 2 runs (9 atoms, 96 k-points): 19 s (bands at 32 k-points) and 19 s (bands at 26 k-points) on 4 vCPUs (AMD EPYC).", "Our DFT code, HSE06 single point with band energies (9 atoms, 80 k-points, bands at 2 k-points): 2.4 min on 16 vCPUs (AMD EPYC).", "Our DFT code, r²SCAN single point with band energies (9 atoms, 80 k-points, bands at 4 k-points): 10 s on 4 vCPUs (AMD EPYC).", "Our DFT code, r²SCAN DFPT Γ-point phonons, permittivity and Born charges with their ground state (9 atoms, 160 k-points, further k-points of its own for the field's response): 95 s on 16 vCPUs (AMD EPYC).", "pydefect, finite-size charge corrections, 14 runs: 2 to 3 s each on 4 vCPUs (Intel Xeon), summing to 34 s.", "Its runs, timed or not, include those on the perfect crystal, and any on an element, but not those behind its hull of competing phases."]}}